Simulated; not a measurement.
{"formula": "NpSe2BrCl", "space_group": "P-1", "property": "Mössbauer parameters", "of": {"nucleus": "237Np"}, "method": {"name": "r²SCAN+rVV10", "program": "dft", "known_error": "In our tests its isomer shifts missed 6 measured ones by 6 mm/s on average, of a range of 92."}, "notes": ["The parameters are for atoms at rest. They are calculated with harder PAW data than usual. Velocities are for the γ ray of 59.54 keV. The coupling is eQVzz, for the ground level's tabulated quadrupole moment Q of +3886 mb (Stone, IAEA, INDC(NDS)-0833, 2021).", "The isomer shift is against NpAl₂, from the density at the nucleus by a straight line that is fitted to the measured shifts of 6 sites. So few sites, of which only one is in a metal, make the known error itself unsure. The one of Np(VI) was missed by 16 mm/s when it was left out of the fit. We haven't compared this nucleus's calculated couplings with measured ones.", "Spin–orbit coupling is left out, which can move the gradients at and beside Np. In our tests it moved some heavy elements' by next to nothing, and Bi's in Bi₂Se₃ by over half.", "The gradients are those of the magnetic state, whose order, uneven filling of the orbitals or slight distortion can give a site a gradient or an asymmetry that the structure's symmetry forbids.", "The remaining notes are on the crystal's structure and ground state.", "A partly filled 5f shell has several states in r²SCAN, and a calculation can end in one that is up to 0.1 eV per atom above the lowest, with another gap and another ranking of the magnetic orders.", "The ground state's moments on neptunium are the spins alone, without the orbital moments that spin–orbit coupling brings. The real moments on neptunium, and their order, may be quite different, or they may vanish.", "r²SCAN puts the filled 5f levels of neptunium too high and the empty ones too low, so the real gap may be much wider than r²SCAN's, as it was by 1.5 to 2 eV in our tests of three dioxides.", "r²SCAN+rVV10 can choose the wrong magnetic order, or give one to a crystal that really has none."], "values": {"sites": {"Np": {"isomer_shift_mm_per_s": 11, "quadrupole_coupling_mm_per_s": null}}}, "structure": {"cell": {"a": 6.892, "b": 7.5, "c": 7.211, "alpha": 66, "beta": 70.07, "gamma": 63.32}, "sites": [["Np", "2i", 0.1415, 0.2034, 0.5005], ["Se", "2i", 0.0648, 0.599, 0.1692], ["Se", "2i", 0.26, 0.4548, 0.6336], ["Br", "2i", 0.4168, 0.8343, 0.7625], ["Cl", "2i", 0.1674, 0.9825, 0.2665]], "relaxed_in": "r²SCAN+rVV10", "starting_structure": "a calculated one from the Open Quantum Materials Database"}, "ground_state": {"method": "r²SCAN+rVV10", "program": "dft", "energy_above_hull_meV_per_atom": 64, "magnetic_order": "antiferromagnetic"}, "notes_on_the_results": {"notes": ["At Np the calculation gives a quadrupole coupling eQVzz of +19.45 mm/s, from Vzz = +9.94 at 58° to its shortest bond (to Cl) and η = 0.18, with Vzz in 10²¹ V/m².", "No quadrupole coupling is given as a value, since the f shell may be partly filled, and this calculation can't be relied on for which of its orbitals are filled.", "No hyperfine field is given, since at Np it usually comes mostly from the 5f electrons' orbital moment, which needs spin–orbit coupling."]}, "run_times": {"this_property": ["r²SCAN+rVV10 single point with electric field gradients (20 atoms, 72 k-points, spin-polarised, 800 eV cutoff): 26 min on 32 vCPUs (Intel Xeon)."]}}